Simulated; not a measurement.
{"formula": "CaCuPuSe3", "space_group": "Cmcm", "property": "magnetic ground state among collinear orders", "method": {"name": "r²SCAN", "program": "dft", "known_error": "On compounds of Ce, Yb and the actinides in our tests, it told rightly whether a magnet has a net moment or is an antiferromagnet in 29 of 41, and gave moments to 30 of 43 that have no magnetic order."}, "notes": ["The moments are spins alone, and a site's is that within a sphere whose radius is about 0.4 of its atom's shortest bond.", "A label such as Se1 counts that element's sites, in the structure's order.", "The values with spin–orbit coupling rest on a further run, with no atom moved and the spins started along c. All the others leave it out. A small change in an actinide's spin doesn't show that the coupling matters little.", "A partly filled 5f shell has several states in r²SCAN, and a calculation can end in one that is up to 0.1 eV per atom above the lowest, with another gap and another ranking of the magnetic orders.", "The moments on plutonium are the spins alone, without the orbital moment, which opposes the spin and is usually as large or larger. The real moments on plutonium, and their order, may be quite different, or they may vanish. With five 5f electrons plutonium's real moment is about 1 μB at most, and with six it is zero, so a larger spin here doesn't mean a larger real moment.", "r²SCAN puts the filled 5f levels of plutonium too high and the empty ones too low, so the real gap may be much wider than r²SCAN's."], "caution": "Some of these results are doubtful; see the notes after them.", "values": {"magnetic_order": "ferromagnetic", "kind_of_order_is_decided_in_this_method": false, "net_moment_μB_per_formula_unit": 5.0, "magnetisation_T": 0.4, "site_moments_μB": {"Cu": -0.04, "Pu": 4.83, "Se1": -0.03, "Se2": -0.04}, "with_spin_orbit": {"sizes_of_spin_moments_μB": {"Pu": 4.66}, "net_spin_moment_μB_per_formula_unit": 4.86}, "without_it_on_the_same_k_points": {"sizes_of_spin_moments_μB": {"Pu": 4.83}, "net_spin_moment_μB_per_formula_unit": 5.0}, "list_of_orders": null}, "structure": {"cell": {"a": 4.032, "b": 13.212, "c": 10.901}, "sites": [["Ca", "4c", 0, 0.2436, 0.25], ["Cu", "4c", 0, 0.5252, 0.25], ["Pu", "4a", 0, 0, 0], ["Se", "4c", 0, 0.9129, 0.25], ["Se", "8f", 0, 0.3562, 0.5794]], "relaxed_in": "r²SCAN", "starting_structure": "a calculated one from the Alexandria database"}, "ground_state": {"method": "r²SCAN", "program": "dft", "energy_above_hull_meV_per_atom": null}, "notes_on_the_results": {"notes": ["A run with spin–orbit coupling can settle in several states, so it was started both afresh and from the saved density of a run without the coupling. The start from the density gives the values with the coupling, since it ended 24 meV per Pu atom below the fresh start, which had a gap of 0.37 eV. These starts can't rule out a still lower state. Each run that read the density was on the DFT code, and its time includes a repeat of the run that saved it.", "The magnetic order is undecided, since the lowest states are too close to rank with confidence. One of them has opposed spins and no net moment, and the values are for another.", "This is the lowest state found from nine collinear starts. With the full k-points, and relaxed only where that promised a gain, the best other state lies 0.7 meV per Pu higher.", "The rougher runs and the final ones disagree, so the differences from parallel spins in the rougher runs aren't couplings of the spins, and the order is in doubt."]}}